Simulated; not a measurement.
{"formula": "FeTeS", "space_group": "Pmn2_1", "property": "lattice thermal conductivity", "of": {"temperature_K": 300}, "method": {"name": "the phonons' Boltzmann equation with three-phonon, four-phonon and isotope scattering, and wave-like tunnelling between branches, on forces from r²SCAN", "program": "The DFT code, phono3py 4.13 and FourPhonon 1.3, with our own scripts for the force constants", "known_error": "In our test of r²SCAN near 300 K on 44 crystals that are bonded in three dimensions, it lay typically 13% above single crystals' measured values and 50% above polycrystals', and one in ten was off by a factor of 2."}, "notes": ["Te and S are ordered here on sites with like surroundings, over which a real sample may mix them at random. The conductivity is the ordered model's. Scattering by disorder is left out, so the disordered alloy's may be several times lower, above all where it mixes unlike masses.", "The conductivity is a mean over directions, for the perfect lattice as it is at 0 K, whether or not that survives to this temperature.", "The force constants were fitted to the forces in 244 randomly displaced supercells, with Born charges found by perturbation theory with r²SCAN.", "The strongest bonds set the cubic forces' share, which says little of a loosely held atom.", "The carriers' medians are weighted by the heat that each mode carries, and that of the free path needn't be the product of the other two. These medians follow whichever modes still carry the heat, so more scattering can raise them.", "Branches are counted from the lowest at each wavevector.", "The phonons' mesh has 2,431 wavevectors, and a listed mode's share of the heat is that of all its equivalent wavevectors together. The modes nearest Γ also stand for the longer waves that the mesh misses, so their shares, and those of the lowest frequencies, depend on the mesh.", "The grains' walls are taken to scatter every phonon. The values by axis within one grain include tunnelling.", "Wavevectors q are in the reciprocal axes of the conventional cell.", "The values leave out spin–orbit coupling."], "caution": "The crystal's structure or ground state is in some doubt; see the notes after the results.", "structure": {"cell": {"a": 3.662, "b": 5.845, "c": 4.852}, "sites": [["Fe", "2a", 0, 0.228, 0], ["Te", "2a", 0, 0.6281, 0.2032], ["S", "2a", 0, 0.8881, 0.7777]], "relaxed_in": "r²SCAN", "starting_structure": "a calculated one from the Open Quantum Materials Database"}, "values": {"conductivity_W_per_m_K": 15, "conductivity_by_axis_W_per_m_K": {"a": 18, "b": 13, "c": 14}, "isotopically_pure_conductivity_W_per_m_K": 16, "conductivity_in_100_nm_grains_W_per_m_K": 8.3, "conductivity_by_axis_within_one_100_nm_grain_W_per_m_K": {"a": 11, "b": 6.4, "c": 7.8}, "frequency_below_which_heat_is_carried_in_100_nm_grains_cm-1": {"50%": 99, "90%": 221}, "percent_of_heat_by_the_lowest_three_branches_in_100_nm_grains": 73, "lattice_thermal_diffusivity_mm2_per_s": 6.9, "isochoric_heat_capacity_MJ_per_m3_K": 2.14, "heat_carriers": {"median_free_path_nm": 68, "median_speed_km_per_s": 3.2, "median_lifetime_ps": 20, "percent_of_heat_capacity_that_carries_half_the_heat": 1.6}, "frequency_below_which_heat_is_carried_cm-1": {"50%": 78, "90%": 158}, "percent_of_heat_by_frequency_cm-1": {"0 to 25": 6, "25 to 50": 20, "50 to 75": 22, "75 to 100": 19, "100 to 125": 14, "125 to 150": 7, "150 to 175": 4, "175 to 200": 1, "200 to 225": 1, "225 to 250": 2, "over 250": 3}, "percent_of_heat_by_branch": {"1": 31, "2": 24, "3": 28, "4": 5, "5": 3, "6": 2, "7 to 18": 6}, "modes_that_carry_the_most_heat": [{"branch": 3, "at": "q = (1/17, 1/11, 0)", "equivalent_wavevectors": 4, "frequency_cm-1": 42, "speed_km_per_s": 5.6, "lifetime_ps": 84, "percent_of_heat": 1.9}, {"branch": 1, "at": "q = (0, 1/11, 0)", "equivalent_wavevectors": 2, "frequency_cm-1": 17, "speed_km_per_s": 3.2, "lifetime_ps": 420, "percent_of_heat": 1.8}, {"branch": 3, "at": "q = (0, 0, 1/13)", "equivalent_wavevectors": 2, "frequency_cm-1": 30, "speed_km_per_s": 5.7, "lifetime_ps": 130, "percent_of_heat": 1.7}, {"branch": 1, "at": "q = (1/17, 0, 0)", "equivalent_wavevectors": 2, "frequency_cm-1": 18, "speed_km_per_s": 3.3, "lifetime_ps": 350, "percent_of_heat": 1.6}, {"branch": 3, "at": "q = (1/17, 1/11, 1/13)", "equivalent_wavevectors": 8, "frequency_cm-1": 54, "speed_km_per_s": 5.6, "lifetime_ps": 39, "percent_of_heat": 1.6}, {"branch": 3, "at": "q = (0, 1/11, 0)", "equivalent_wavevectors": 2, "frequency_cm-1": 33, "speed_km_per_s": 6.3, "lifetime_ps": 89, "percent_of_heat": 1.4}, {"branch": 1, "at": "q = (1/17, 1/11, 1/13)", "equivalent_wavevectors": 8, "frequency_cm-1": 31, "speed_km_per_s": 3.3, "lifetime_ps": 93, "percent_of_heat": 1.3}, {"branch": 3, "at": "q = (1/17, 0, 0)", "equivalent_wavevectors": 2, "frequency_cm-1": 30, "speed_km_per_s": 5.5, "lifetime_ps": 100, "percent_of_heat": 1.3}], "heat_capacity_weighted_anharmonic_linewidth_percent_of_frequency": 0.41, "cubic_forces_at_classical_thermal_displacements_percent_of_harmonic": 11, "four_phonon_percent_of_heat_carrying_phonons_scattering": 2, "tunnelling_percent_of_conductivity": 0}, "ground_state": {"method": "r²SCAN", "program": "dft", "energy_above_hull_meV_per_atom": 167, "magnetic_order": "none"}, "notes_on_the_results": {"notes": ["The conductivity would be 3% higher without four-phonon scattering, and 1% lower in the relaxation-time approximation.", "Our own correction for the longest sound waves, which phono3py's mesh samples poorly, gives 8% of the conductivity.", "By the fitted force constants, the lowest optical mode at Γ is 124 cm⁻¹, moving the atoms mostly along a, with 77% of its kinetic energy on Te and 23% on Fe; and the lowest mode of the waves that double the cell, at q = (0, 1/2, 0), is 76 cm⁻¹, moving the atoms mostly along a, with 76% of its kinetic energy on Te and 23% on Fe. A mode can be low because its atoms are heavy, so these shares needn't show which atom is held most loosely.", "A separate calculation of its harmonic spectrum, by frozen waves, found no imaginary mode at its own wavevectors.", "The remaining notes are on the crystal's structure and ground state.", "Without spin–orbit coupling, a narrow gap in r²SCAN of a compound of Sb, Te, Hg or Tl can be too wide as well as too narrow."]}, "run_times": {"this_property": ["Drawing of randomly displaced supercells: 2 s on 4 vCPUs (AMD EPYC).", "r²SCAN single point, 244 runs: from 10 s (18 atoms, 18 k-points) to 52 s (30 atoms, 16 k-points) on 4 vCPUs, summing to 81 min.", "r²SCAN single point, 4 runs (30 atoms): from 8 s (20 k-points) to 11 s (3×3×3 k-mesh) on 16 vCPUs (AMD EPYC), summing to 36 s.", "r²SCAN DFPT permittivity and Born charges with their ground state (6 atoms, 224 k-points, further k-points of its own for the field's response): 14 s on 16 vCPUs (AMD EPYC).", "phono3py and FourPhonon, phonon Boltzmann transport with three-phonon scattering and randomly sampled four-phonon processes, after a fit of force constants to given forces (6 atoms, 2,431 three-phonon q-points): 7.1 min on 16 vCPUs (AMD EPYC).", "Together these used 7.5 vCPU-hours."]}}